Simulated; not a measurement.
{"formula": "ScPdPtGa", "space_group": "F-43m", "property": "relaxed structure and formation energy", "method": {"name": "r²SCAN", "program": "our DFT code", "known_error": "On alloys and other crystals with few anions or none in our tests, it missed measured formation enthalpies by 0.05 eV per atom and volumes by 1.5% on average. Its competing phases and elements may have used any of our builds. Put on one zero, their energies agreed within 0.13 meV per atom in nine of ten, but about one magnetic run in fifty ended in another state."}, "notes": ["A learned potential took the relaxation's first steps, and DFT finished it. No distortion of lower symmetry was looked for, except any that an order of spins or orbitals brings, so the crystal may be unstable against one.", "The values with spin–orbit coupling rest on a further run, with no atom moved. All the others leave it out. In our tests on six compounds, our DFT code and VASP differed by 0.01 eV per atom on average in the coupling's effect on the formation energy.", "The hull is built from a list of measured and predicted phases of these elements, in the same method. Most of those were relaxed by a learned potential and then loosely by DFT, which in a few left the potential's cell as it was.", "In our tests the cohesive energies of 22 transition metals missed by 0.4 eV per atom on average, and a compound carries its elements' errors in proportion.", "The states at the Fermi level are averaged over about 0.1 eV.", "The formation energy is relative to hcp Sc (ferromagnetic in r²SCAN, unlike the real metal; the moments lower that metal by about 40 meV per Sc atom), fcc Pd (ferromagnetic in r²SCAN, unlike the real metal; the moments lower that metal by about 10 meV per Pd atom), fcc Pt and α-Ga.", "Our list of phases has no other structure of this formula, so none was compared."], "structure": {"cell": {"a": 6.345}, "sites": [["Sc", "4a", 0, 0, 0], ["Pd", "4c", 0.25, 0.25, 0.25], ["Pt", "4d", 0.75, 0.75, 0.75], ["Ga", "4b", 0.5, 0.5, 0.5]], "relaxed_in": "r²SCAN", "before_relaxation": {"source": "a calculated one from the Alexandria database", "space_group": "F-43m", "cell": {"a": 6.391}, "sites": [["Sc", "4a", 0, 0, 0], ["Pd", "4c", 0.25, 0.25, 0.25], ["Pt", "4d", 0.75, 0.75, 0.75], ["Ga", "4b", 0.5, 0.5, 0.5]]}}, "values": {"formation_energy_eV_per_atom": -0.983, "energy_above_hull_meV_per_atom": 36, "cohesive_energy_eV_per_atom": 5.15, "band_gap_eV": 0.0, "states_at_fermi_level_per_eV_per_atom": 0.45, "unenhanced_sommerfeld_coefficient_mJ_per_K2_per_mol_of_atoms": 1.06, "density_g_per_cm3": 10.82, "volume_Å3_per_atom": 15.96, "magnetic_order": "none", "formation_energy_with_spin_orbit_eV_per_atom": -0.966, "band_gap_with_spin_orbit_eV": 0.0, "states_at_fermi_level_with_spin_orbit_per_eV_per_atom": 0.45, "dimensions_of_bonding": 3, "is_polar": false, "nearest_neighbours_Å": {"Pd–Ga": 2.75, "Sc–Pt": 2.75}, "neighbours": {"Sc": "4 Pt at 2.75 Å, 4 Pd at 2.75 Å and 6 Ga at 3.17 Å", "Pd": "4 Ga at 2.75 Å, 4 Sc at 2.75 Å and 6 Pt at 3.17 Å", "Pt": "4 Sc at 2.75 Å, 4 Ga at 2.75 Å and 6 Pd at 3.17 Å", "Ga": "4 Pd at 2.75 Å, 4 Pt at 2.75 Å and 6 Sc at 3.17 Å"}, "lowest_mixture_of_other_formulas": [{"formula": "Sc4Pt7Ga6", "space_group": "Im-3m", "share_of_atoms": 0.531, "formation_energy_eV_per_atom": -1.093, "structure_is_from": "Alexandria"}, {"formula": "Sc2Pd5Ga", "space_group": "Pbam", "share_of_atoms": 0.25, "formation_energy_eV_per_atom": -0.89, "structure_is_from": "Alexandria"}, {"formula": "ScPd3", "space_group": "Pm-3m", "share_of_atoms": 0.125, "formation_energy_eV_per_atom": -0.867, "structure_is_from": "the Materials Project"}, {"formula": "ScPtGa", "space_group": "Pnma", "share_of_atoms": 0.094, "formation_energy_eV_per_atom": -1.152, "structure_is_from": "the Materials Project"}], "energy_above_that_mixture_meV_per_atom": 36}, "notes_on_the_results": {"notes": ["No lower state came from starting with parallel or opposed spins."]}, "run_times": {"relaxation_and_ground_state": ["The learned potential PET-MAD, first guess at the structure, which DFT may not use (4 atoms): 13 s on 4 vCPUs (Intel Xeon).", "Our DFT code, r²SCAN single point, 7 runs: from 5 s (4 atoms, 8×8×8 k-mesh, light settings) to 17 s (8 atoms, 256 k-points, spin-polarised, light settings) on 4 vCPUs (AMD EPYC), summing to 64 s.", "Our DFT code, r²SCAN relaxation, 2 runs (4 atoms, 4 steps): 9 s (9×9×9 k-mesh) and 21 s (15×15×15 k-mesh) on 4 vCPUs (AMD EPYC).", "Our DFT code, r²SCAN single point with band energies (4 atoms, 9×9×9 k-mesh, bands at 132 k-points): 12 s on 4 vCPUs (AMD EPYC).", "Our DFT code, r²SCAN single point with density of states (4 atoms, 13×13×13 k-mesh): 14 s on 4 vCPUs (AMD EPYC).", "Our DFT code, r²SCAN+SOC single point with density of states (4 atoms, 13×13×13 k-mesh): 11 s on 16 vCPUs (AMD EPYC).", "Together these used 12 vCPU-minutes."]}}